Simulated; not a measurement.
{"series": "The Cu–Pd system: Hall coefficients", "what_changes": "the structure, and the share of Pd where the formulas differ", "about": "These values are gathered from the members' own records, and the series may have further members that aren't given here. A pair of members is compared in the methods that have both. The methods disagree on it if two put it in opposite orders, each by more than any stated margin, and it's otherwise too close to tell if one is within that margin. Signs are counted likewise. A percentage is null where the mean size is within the margin. Agreement between methods doesn't show that they're right.", "quantities": [{"quantity": "the mean weak-field Hall coefficient at 295 K, for equal mean free paths, in 1e-10 m³/C", "methods_and_checks": ["Plane-wave PAW DFT, on perfect crystals at zero pressure, some of which may really be disordered, or stable only at another pressure or temperature. The main method is r²SCAN. Every method takes the main one's 0 K lattice. The transport is semiclassical, and the scattering isn't calculated: all states are assumed to have equal paths. The mean is a third of the Hall tensor's trace, and is negative for electrons. Our Hall coefficients missed their lab check, which was fixed beforehand for equal paths. In 15 nonmagnetic compounds at room temperature, two of them silicides and none an aluminide, the main method's differed from the measured ones by a median 59%, with one sign wrong, and 5 of 14 elements' signs were wrong too. For equal times the compounds' differed by 57%, with no sign wrong. With the phonons' own scattering they differed by 39%, with no sign wrong, in the 14 that gave a value. Most of the measurements are of films or were read off figures, and three doubtful ones were left out. Other studies of three of our worst misses, which we looked for only afterwards, differ from those used by up to tenfold and lie nearer to ours, so these figures may overstate our errors up to twofold."], "members": [{"member": "PdCu4 (P4_2/m)", "note": "In HSE06 the program warned of a possible lower state, with a gap or unpaired spins, though true metals can get that warning too. None was searched for. In r²SCAN its bands' parts of the mean Hall coefficient for equal paths nearly cancel, so unequal scattering could change even its sign.", "r²SCAN": -0.224, "PBEsol": -0.226, "LAK": -0.223, "HSE06": -0.472, "r²SCAN with spin–orbit coupling": -0.195}, {"member": "PdCu3 (Pm-3m)", "r²SCAN": -0.441, "PBEsol": -0.33, "LAK": -0.558, "HSE06": -0.206, "r²SCAN with spin–orbit coupling": -0.723}, {"member": "PdCu (Pm-3m)", "note": "The mean Hall coefficient's sign depends on the scattering: r²SCAN's for equal paths is the opposite of that for equal times and the phonons' own scattering in r²SCAN and RPBE, and so may be wrong.", "r²SCAN": 1.37, "PBEsol": 1.65, "LAK": 0.624, "HSE06": -0.545, "r²SCAN with spin–orbit coupling": 1.27}], "agreement": {"margin": 0.05, "all methods": {"on_each_member's_sign": {"agree": 2, "disagree": 1}, "on_each_pair's_order": {"agree": 0, "disagree": 3}}, "PBEsol against r²SCAN": {"on_each_member's_sign": {"agree": 3, "disagree": 0}, "on_each_pair's_order": {"agree": 3, "disagree": 0}, "mean_difference": 0.13, "mean_absolute_difference_as_percent_of_the_mean_size": 19.3, "mean_absolute_difference_in_changes_between_members_as_percent_of_their_mean_size": 15.6}, "LAK against r²SCAN": {"on_each_member's_sign": {"agree": 3, "disagree": 0}, "on_each_pair's_order": {"agree": 3, "disagree": 0}, "mean_difference": -0.287, "mean_absolute_difference_as_percent_of_the_mean_size": 42.5, "mean_absolute_difference_in_changes_between_members_as_percent_of_their_mean_size": 41.2}, "HSE06 against r²SCAN": {"on_each_member's_sign": {"agree": 2, "disagree": 1}, "on_each_pair's_order": {"agree": 0, "disagree": 3}, "mean_difference": -0.643, "mean_absolute_difference_as_percent_of_the_mean_size": 117.8, "mean_absolute_difference_in_changes_between_members_as_percent_of_their_mean_size": 118.7}, "r²SCAN with spin–orbit coupling against r²SCAN": {"on_each_member's_sign": {"agree": 3, "disagree": 0}, "on_each_pair's_order": {"agree": 3, "disagree": 0}, "mean_difference": -0.118, "mean_absolute_difference_as_percent_of_the_mean_size": 20.2, "mean_absolute_difference_in_changes_between_members_as_percent_of_their_mean_size": 17.2}}}, {"quantity": "the mean weak-field Hall coefficient at 295 K, for equal relaxation times, in 1e-10 m³/C", "methods_and_checks": ["Plane-wave PAW DFT, on perfect crystals at zero pressure, some of which may really be disordered, or stable only at another pressure or temperature. The main method is r²SCAN. Every method takes the main one's 0 K lattice. The transport is semiclassical, and the scattering isn't calculated: all states are assumed to have equal times. The mean is a third of the Hall tensor's trace, and is negative for electrons. Our Hall coefficients missed their lab check, which was fixed beforehand for equal paths. In 15 nonmagnetic compounds at room temperature, two of them silicides and none an aluminide, the main method's differed from the measured ones by a median 59%, with one sign wrong, and 5 of 14 elements' signs were wrong too. For equal times the compounds' differed by 57%, with no sign wrong. With the phonons' own scattering they differed by 39%, with no sign wrong, in the 14 that gave a value. Most of the measurements are of films or were read off figures, and three doubtful ones were left out. Other studies of three of our worst misses, which we looked for only afterwards, differ from those used by up to tenfold and lie nearer to ours, so these figures may overstate our errors up to twofold."], "members": [{"member": "PdCu4 (P4_2/m)", "note": "In HSE06 the program warned of a possible lower state, with a gap or unpaired spins, though true metals can get that warning too. None was searched for. In r²SCAN its bands' parts of the mean Hall coefficient for equal paths nearly cancel, so unequal scattering could change even its sign.", "r²SCAN": -0.673, "PBEsol": -0.717, "LAK": -0.64, "HSE06": -0.587, "r²SCAN with spin–orbit coupling": -0.601}, {"member": "PdCu3 (Pm-3m)", "r²SCAN": -0.821, "PBEsol": -0.817, "LAK": -0.829, "HSE06": -0.89, "r²SCAN with spin–orbit coupling": -0.91}, {"member": "PdCu (Pm-3m)", "note": "The mean Hall coefficient's sign depends on the scattering: r²SCAN's for equal paths is the opposite of that for equal times and the phonons' own scattering in r²SCAN and RPBE, and so may be wrong.", "r²SCAN": -0.961, "PBEsol": -0.688, "LAK": -1.26, "HSE06": -1.2, "r²SCAN with spin–orbit coupling": -0.666}], "agreement": {"margin": 0.05, "all methods": {"on_each_member's_sign": {"agree": 3, "disagree": 0}, "on_each_pair's_order": {"agree": 1, "disagree": 1, "too_close_to_tell": 1}}, "PBEsol against r²SCAN": {"on_each_member's_sign": {"agree": 3, "disagree": 0}, "on_each_pair's_order": {"agree": 1, "disagree": 1, "too_close_to_tell": 1}, "mean_difference": 0.0777, "mean_absolute_difference_as_percent_of_the_mean_size": 13.1, "mean_absolute_difference_in_changes_between_members_as_percent_of_their_mean_size": 110.1}, "LAK against r²SCAN": {"on_each_member's_sign": {"agree": 3, "disagree": 0}, "on_each_pair's_order": {"agree": 3, "disagree": 0}, "mean_difference": -0.0913, "mean_absolute_difference_as_percent_of_the_mean_size": 13.8, "mean_absolute_difference_in_changes_between_members_as_percent_of_their_mean_size": 115.3}, "HSE06 against r²SCAN": {"on_each_member's_sign": {"agree": 3, "disagree": 0}, "on_each_pair's_order": {"agree": 3, "disagree": 0}, "mean_difference": -0.074, "mean_absolute_difference_as_percent_of_the_mean_size": 16.0, "mean_absolute_difference_in_changes_between_members_as_percent_of_their_mean_size": 112.8}, "r²SCAN with spin–orbit coupling against r²SCAN": {"on_each_member's_sign": {"agree": 3, "disagree": 0}, "on_each_pair's_order": {"agree": 2, "disagree": 1}, "mean_difference": 0.0927, "mean_absolute_difference_as_percent_of_the_mean_size": 18.6, "mean_absolute_difference_in_changes_between_members_as_percent_of_their_mean_size": 133.3}}}, {"quantity": "the transverse magnetoresistance at 295 K, in 10 T and for a path of 10 nm, in %", "methods_and_checks": ["Plane-wave PAW DFT, on perfect crystals at zero pressure, some of which may really be disordered, or stable only at another pressure or temperature. The main method is r²SCAN. Every method takes the main one's 0 K lattice. The transport is semiclassical, and the scattering isn't calculated: all states are assumed to have equal paths. It's a mean over three axes at right angles, and has no lab check."], "members": [{"member": "PdCu4 (P4_2/m)", "note": "In HSE06 the program warned of a possible lower state, with a gap or unpaired spins, though true metals can get that warning too. None was searched for.", "r²SCAN": 7.3, "PBEsol": 7.1, "LAK": 7.6, "HSE06": 7.5, "r²SCAN with spin–orbit coupling": 7.1}, {"member": "PdCu3 (Pm-3m)", "r²SCAN": 1.6, "PBEsol": 1.5, "LAK": 1.6, "HSE06": 1.5, "r²SCAN with spin–orbit coupling": 1.1}, {"member": "PdCu (Pm-3m)", "r²SCAN": 1.4, "PBEsol": 1.8, "LAK": 0.87, "HSE06": 0.2, "r²SCAN with spin–orbit coupling": 1.1}], "agreement": {"margin": 0.01, "all methods": {"on_each_member's_sign": {"agree": 3, "disagree": 0}, "on_each_pair's_order": {"agree": 2, "disagree": 1}}, "PBEsol against r²SCAN": {"on_each_member's_sign": {"agree": 3, "disagree": 0}, "on_each_pair's_order": {"agree": 2, "disagree": 1}, "mean_difference": 0.0333, "mean_absolute_difference_as_percent_of_the_mean_size": 6.8, "mean_absolute_difference_in_changes_between_members_as_percent_of_their_mean_size": 10.2}, "LAK against r²SCAN": {"on_each_member's_sign": {"agree": 3, "disagree": 0}, "on_each_pair's_order": {"agree": 3, "disagree": 0}, "mean_difference": -0.0767, "mean_absolute_difference_as_percent_of_the_mean_size": 8.1, "mean_absolute_difference_in_changes_between_members_as_percent_of_their_mean_size": 14.1}, "HSE06 against r²SCAN": {"on_each_member's_sign": {"agree": 3, "disagree": 0}, "on_each_pair's_order": {"agree": 3, "disagree": 0}, "mean_difference": -0.367, "mean_absolute_difference_as_percent_of_the_mean_size": 14.6, "mean_absolute_difference_in_changes_between_members_as_percent_of_their_mean_size": 23.7}, "r²SCAN with spin–orbit coupling against r²SCAN": {"on_each_member's_sign": {"agree": 3, "disagree": 0}, "on_each_pair's_order": {"agree": 2, "disagree": 0, "too_close_to_tell": 1}, "mean_difference": -0.333, "mean_absolute_difference_as_percent_of_the_mean_size": 9.7, "mean_absolute_difference_in_changes_between_members_as_percent_of_their_mean_size": 5.1}}}, {"quantity": "the mean weak-field Hall coefficient at 295 K, for the phonons' own scattering, in 1e-10 m³/C", "methods_and_checks": ["Plane-wave PAW DFT, on perfect crystals at zero pressure, some of which may really be disordered, or stable only at another pressure or temperature. The main method is r²SCAN. The linearised Boltzmann equation was solved at 295 K, at each functional's own 0 K lattice and without spin–orbit coupling, with harmonic phonons and their couplings from density-functional perturbation theory. It leaves out thermal expansion, anharmonicity, defects and all other scattering. The mean is a third of the Hall tensor's trace, and is negative for electrons. Our Hall coefficients missed their lab check, which was fixed beforehand for equal paths. In 15 nonmagnetic compounds at room temperature, two of them silicides and none an aluminide, the main method's differed from the measured ones by a median 59%, with one sign wrong, and 5 of 14 elements' signs were wrong too. For equal times the compounds' differed by 57%, with no sign wrong. With the phonons' own scattering they differed by 39%, with no sign wrong, in the 14 that gave a value. Most of the measurements are of films or were read off figures, and three doubtful ones were left out. Other studies of three of our worst misses, which we looked for only afterwards, differ from those used by up to tenfold and lie nearer to ours, so these figures may overstate our errors up to twofold."], "members": [{"member": "PdCu3 (Pm-3m)", "r²SCAN": -0.714, "PBEsol": -0.65, "RPBE": -0.822}, {"member": "PdCu (Pm-3m)", "note": "With the phonons' scattering, the methods disagree on the mean Hall coefficient's sign.", "r²SCAN": -0.432, "PBEsol": 0.132, "RPBE": -0.472}], "agreement": {"margin": 0.05, "all methods": {"on_each_member's_sign": {"agree": 1, "disagree": 1}, "on_each_pair's_order": {"agree": 1, "disagree": 0}}, "PBEsol against r²SCAN": {"on_each_member's_sign": {"agree": 1, "disagree": 1}, "on_each_pair's_order": {"agree": 1, "disagree": 0}, "mean_difference": 0.314, "mean_absolute_difference_as_percent_of_the_mean_size": 54.8, "mean_absolute_difference_in_changes_between_members_as_percent_of_their_mean_size": 177.3}, "RPBE against r²SCAN": {"on_each_member's_sign": {"agree": 2, "disagree": 0}, "on_each_pair's_order": {"agree": 1, "disagree": 0}, "mean_difference": -0.074, "mean_absolute_difference_as_percent_of_the_mean_size": 12.9, "mean_absolute_difference_in_changes_between_members_as_percent_of_their_mean_size": 24.1}}}]}